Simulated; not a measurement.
{"formula": "BaMgGa3", "space_group": "I-4m2", "property": "plasma frequency and Fermi velocity", "method": {"name": "r²SCAN", "program": "The DFT code and BoltzTraP2 26.3.1", "known_error": "In our tests on 28 metals, its plasma frequencies missed the measured ones by 13% in the median and were mostly too high, most of all in the magnets Fe and FeSn, at 1.7 and 2.6 times the measured."}, "notes": ["BoltzTraP2 interpolated the bands from 153 irreducible k-points. The sums over the Fermi surface are at 300 K, without spin–orbit coupling. The plasma frequency is Drude's, unscreened. All electrons are taken to have one mean free path λ, which isn't calculated. Correlations that make electrons heavier are left out."], "values": {"plasma_frequency_eV": 4.05, "rms_fermi_velocity_1e5_m_per_s": 6.32, "resistivity_times_mean_free_path_1e-16_ohm_m2": 20.4, "lowest_plasma_frequency_eV": 3.23, "highest_plasma_frequency_eV": 4.41, "resistivity_times_mean_free_path_along_best_axis_1e-16_ohm_m2": 18.3, "resistivity_times_mean_free_path_along_worst_axis_1e-16_ohm_m2": 26.3}, "structure": {"cell": {"a": 4.543, "c": 11.481}, "sites": [["Ba", "2a", 0, 0, 0], ["Mg", "2c", 0, 0.5, 0.25], ["Ga", "2d", 0, 0.5, 0.75], ["Ga", "4e", 0, 0, 0.3854]], "relaxed_in": "r²SCAN", "starting_structure": "a calculated one from the Alexandria database"}, "ground_state": {"method": "r²SCAN", "program": "dft", "energy_above_hull_meV_per_atom": 0, "magnetic_order": "none"}, "notes_on_the_results": {"notes": ["The plasma frequency is 4.41 eV in the ab plane and 3.23 along c, with a root mean square of 4.05. On their own k-mesh, these sums have 0.37 states per eV and atom at the Fermi level.", "The resistivity times λ is 18.3 × 10⁻¹⁶ Ω m² in the ab plane and 26.3 along c, with a harmonic mean of 20.4."]}, "run_times": {"this_property": ["r²SCAN single point with band energies, 3 runs (5 atoms, 400 k-points): from 15 s (bands at 66 k-points) to 29 s (bands at 320 k-points) on 4 vCPUs (AMD EPYC), summing to 63 s.", "BoltzTraP2, band interpolation and Boltzmann transport, 2 runs (5 atoms): 8 s (4 bands, 153 irreducible k-points) and 12 s (3 bands, 66 irreducible k-points) on 4 vCPUs (Intel Xeon).", "Together these used 5.5 vCPU-minutes."]}}